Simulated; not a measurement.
{"formula": "LaB", "space_group": "Cmcm", "property": "Bader charges", "method": {"name": "r²SCAN+rVV10, with Bader's analysis of the density", "program": "our DFT code", "known_error": "In our tests on over 100 crystals, our DFT code's and VASP's mean charges of an element differed by 0.01 e in the median, and by about 0.3 e at most, in perchlorates, where our DFT code's match a calculation with all the electrons."}, "notes": ["A Bader charge is not an oxidation state: in a salt it's usually smaller, and in an alloy it also counts how the atoms share the space.", "Our own script averages the atoms' charges, and gives any maximum of the density on a bond between two like atoms of a non-metal or metalloid to those atoms.", "Electrons between the atoms, as in an electride, count as an atom's unless the density has a maximum there."], "values": {"mean_charges_e": {"La": 0.88, "B": -0.88}, "mean_basin_volumes_Å3": {"La": 30.6, "B": 13.7}}, "structure": {"cell": {"a": 3.757, "b": 14.753, "c": 3.197}, "sites": [["La", "4c", 0, 0.1207, 0.25], ["B", "4c", 0, 0.4824, 0.25]], "relaxed_in": "r²SCAN+rVV10", "starting_structure": "a calculated one from the Alexandria database"}, "ground_state": {"method": "r²SCAN+rVV10", "program": "our DFT code", "energy_above_hull_meV_per_atom": 38, "magnetic_order": "none"}, "run_times": {"this_property": ["Our DFT code, r²SCAN+rVV10 single point with Bader charges (4 atoms, 2,376 k-points): 8 s on 16 vCPUs (AMD EPYC)."]}}